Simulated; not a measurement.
{"formula": "CeGaSn2Cl8", "space_group": "P-1", "property": "effective masses", "method": {"name": "r²SCAN+U without spin–orbit coupling or phonons, as the bare bands' conductivity masses, averaged over each edge's carriers at 300 K", "program": "The DFT code and BoltzTraP2 26.3.1"}, "notes": ["A carrier's mass is the harmonic mean over directions.", "The distance to the next band is the least at one k-point, among the states within 0.1 eV of the edge.", "A density-of-states mass is that of one band with both spins which would hold as many carriers.", "Spin–orbit coupling on its heavy atoms can change the masses markedly.", "The moments are held in their order, which a real crystal may have lost at 300 K. Another order, even of nearly the same energy, can halve or double a heavy mass.", "Values are capped at 50 mₑ. A heavier mass is only rough, and the interpolation's noise can make it far too light.", "These masses can depend strongly on the U, and with the same U two codes differed by a quarter in one of our tests. Real carriers in such a crystal may hop as small polarons, which are left out.", "Coordinates of k are in the reciprocal axes of the conventional cell.", "The remaining notes are on the crystal's structure and ground state.", "In our tests on UO₂, CeO₂ and CeF₃, the gap in r²SCAN+U was about 1 to 3 eV too narrow (against the measured gaps in Chen and Kaltsoyannis, J. Phys. Chem. C 126, 11426, 2022; Lukens et al., Chemical Science, 2023; and Itoh et al., Journal of Luminescence, 2009).", "r²SCAN+U can choose the wrong magnetic order, or give one to a crystal that really has none."], "caution": "Some of these results are doubtful; see the notes after them.", "structure": {"cell": {"a": 6.255, "b": 6.711, "c": 9.022, "alpha": 88.59, "beta": 87.27, "gamma": 89.61}, "sites": [["Ce", "1a", 0, 0, 0], ["Ga", "1b", 0, 0, 0.5], ["Sn", "2i", 0.4851, 0.5011, 0.2588], ["Cl", "2i", 0.2144, 0.8153, 0.764], ["Cl", "2i", 0.2606, 0.8742, 0.2249], ["Cl", "2i", 0.2555, 0.3391, 0.9596], ["Cl", "2i", 0.2792, 0.343, 0.5545]], "relaxed_in": "r²SCAN+U (U = 1 eV on Ce)", "starting_structure": "a calculated one from the Alexandria database"}, "values": {"electron_mass_mₑ": "over 50", "electron_masses_by_direction_mₑ": {"at 10° from [1−10]": 32, "at 14° from [110]": "over 50", "normal to the ab plane": "over 50"}, "electron_density_of_states_mass_mₑ": 21, "effective_density_of_conduction_states_at_300_K_per_cm3": 2.4e+21, "conduction_bottom_at": "zone-boundary point k = (0.5, 0.5, 0.5)", "distance_to_the_next_conduction_band_of_its_spin_eV": 0.0, "distance_to_the_conduction_bottom_of_the_other_spin_eV": 0.76, "hole_mass_mₑ": "over 50", "hole_masses_by_direction_mₑ": {"at 4° from a": "over 50", "at 18° from the normal to the ac plane": "over 50", "at 18° from c": "over 50"}, "hole_density_of_states_mass_mₑ": 21, "effective_density_of_valence_states_at_300_K_per_cm3": 2.4e+21, "valence_top_at": "zone-boundary point k = (0, 0.5, 0.5)", "distance_to_the_next_valence_band_of_its_spin_eV": 0.44, "distance_to_the_valence_top_of_the_other_spin_eV": 0.44}, "ground_state": {"method": "r²SCAN+U", "program": "dft", "energy_above_hull_meV_per_atom": 93, "magnetic_order": "ferromagnetic", "kind_of_order_is_decided_in_this_method": false}, "notes_on_the_results": {"notes": ["Electrons, whose edge lies at the zone-boundary point k = (0.5, 0.5, 0.5): 32.2 mₑ at 10° from [1−10], 64 at 14° from [110] and 1200 normal to the ab plane, with a harmonic mean of 63. Their density-of-states mass, that of one band with both spins which would hold as many carriers as all their valleys do, is 21.0 mₑ. At the edge's own wavevector, the next band of its spin lies 0.01 eV higher. Among the states within 0.1 eV of the edge, that vertical distance falls to zero. The other spin's edge lies about 0.76 eV higher.", "The valence band comes within 0.02 eV of its top at the zone-boundary point k = (0.5, 0.5, 0.5) too.", "Holes, whose edge lies at the zone-boundary point k = (0, 0.5, 0.5): 2500 mₑ at 4° from a, 13000 at 18° from the normal to the ac plane and 36000 at 18° from c, with a harmonic mean of 5900. Their band comes within 0.02 eV of that edge at the zone-boundary point k = (0.5, 0.5, 0.5), where the gap counts as direct. Their density-of-states mass, that of one band with both spins which would hold as many carriers as all their valleys do, is 21.0 mₑ. At the edge's own wavevector, the next band of its spin lies 0.59 eV lower. Among the states within 0.1 eV of the edge, that vertical distance falls to about 0.44 eV. The other spin's edge lies about 0.44 eV lower.", "HSE06 puts the conduction bottom at zone-boundary point k = (0, 0.5, 0), so the electrons' masses may differ from these.", "HSE06 puts the valence top at zone-boundary point k = (0, 0, 0.5), so the holes' masses may differ from these.", "The gap of these bands, 2.13 eV, is well under HSE06's, 3.84, so their edges may be other states than the real ones, or have other shapes.", "The conduction band may be cerium's 4f, which r²SCAN misplaces.", "The interpolation failed our checks on a uniform k-mesh of 144 points, so these masses are from one of 400, with any finer points near the band edges.", "The remaining notes are on the crystal's structure and ground state.", "The magnetic order is undecided, since the lowest states are too close to rank with confidence."], "on_the_method": {"known_error": "We have no test on magnets or on bands as narrow as its electrons' and holes', whose masses depend strongly on the functional and the U, and whose real carriers often hop as small polarons."}}, "run_times": {"this_property": ["r²SCAN+U single point with band energies, 11 runs (12 atoms, 96 k-points, spin-polarised): from 54 s (bands at 1 k-point) to 2.9 min (bands at 320 k-points) on 16 vCPUs (Intel Xeon), summing to 21 min.", "BoltzTraP2, band interpolation and Boltzmann transport, 2 runs (12 atoms, 6 bands): 4 s (171 irreducible k-points) and 8 s (964 irreducible k-points) on 4 vCPUs (AMD EPYC).", "Together these used 5.7 vCPU-hours."]}}